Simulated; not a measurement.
{"formula": "La2NiPdO6", "space_group": "R-3", "property": "band gap", "method": {"name": "HSE06, without phonons or spin–orbit coupling", "program": "dft", "known_error": "In our tests on 44 magnetic insulators of 3d metals, HSE06 missed the measured gap, mostly an edge of absorption, by 0.7 eV on average, and was usually too wide."}, "notes": ["Whether the gap is direct is judged in the zone of the magnetic cell, which is twice as large as the crystal's primitive cell and folds its bands.", "Excitations within a partly filled d shell can absorb light far below this gap.", "The remaining notes are on the crystal's structure and ground state.", "r²SCAN+U can choose the wrong magnetic order, or give one to a crystal that really has none."], "values": {"band_gap_eV": 2.89, "gap_type": "indirect, but nearly direct", "least_direct_gap_eV": 2.91, "sizes_of_the_largest_moments_within_atomic_spheres_μB": {"Ni": 1.64}}, "structure": {"cell": {"a": 5.651, "c": 13.242}, "sites": [["La", "6c", 0, 0, 0.25], ["Ni", "3a", 0, 0, 0], ["Pd", "3b", 0, 0, 0.5], ["O", "18f", 0.0033, 0.4247, 0.2502]], "relaxed_in": "r²SCAN+U (U = 2.4 eV on Ni)", "starting_structure": "a calculated one from the Open Quantum Materials Database"}, "ground_state": {"method": "r²SCAN+U", "program": "dft", "energy_above_hull_meV_per_atom": 8, "band_gap_eV": 1.83, "magnetic_order": "antiferromagnetic"}, "notes_on_the_results": {"notes": ["The remaining notes are on the crystal's structure and ground state.", "The crystal lies 8 meV per atom above another structure of this formula, one from Alexandria in space group P2_1/c."]}, "run_times": {"this_property": ["HSE06 single point with band energies (20 atoms, 32 k-points, bands at 3 k-points, spin-polarised): 1.7 min on 16 vCPUs (AMD EPYC)."]}}